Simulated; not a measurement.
{"formula": "Mg6Ag5Au", "space_group": "Cmmm", "property": "Mössbauer parameters", "of": {"nucleus": "197Au"}, "method": {"name": "r²SCAN", "program": "dft", "known_error": "In our tests on ten salts, and no alloy, its splittings missed the measured ones by 0.4 mm/s on average, and by as much where they were small."}, "notes": ["The parameters are for atoms at rest. They are calculated with harder PAW data than usual. Velocities are for the γ ray of 77.3 keV.", "Spin–orbit coupling is left out, which can move the gradients at and beside Au. In our tests it moved some heavy elements' by next to nothing, and Bi's in Bi₂Se₃ by over half.", "The line was fitted to shifts from −1.47 to +2.45 mm/s, so one outside that range may be further off."], "caution": "Some of these results are doubtful; see the notes after them.", "structure": {"cell": {"a": 4.691, "b": 14.084, "c": 6.508}, "sites": [["Mg", "4k", 0, 0, 0.2555], ["Mg", "8n", 0, 0.3358, 0.251], ["Ag", "2b", 0.5, 0, 0], ["Ag", "4i", 0, 0.1666, 0], ["Ag", "4j", 0, 0.1711, 0.5], ["Au", "2c", 0.5, 0, 0.5]], "relaxed_in": "r²SCAN", "starting_structure": "a calculated one from the Alexandria database"}, "values": {"sites": {"Au": {"isomer_shift_mm_per_s": null, "quadrupole_splitting_mm_per_s": null}}}, "ground_state": {"method": "r²SCAN", "program": "dft", "energy_above_hull_meV_per_atom": 0, "magnetic_order": "none"}, "notes_on_the_results": {"notes": ["At Au the isomer shift comes out as +4.42 mm/s.", "At Au the quadrupole splitting comes out as 0.12 mm/s in size. That isn't given as a value, since a coarser mesh of k-points changes it by 0.17 mm/s.", "The isomer shift is against a source in Pt, from the density at the nucleus by a straight line that is fitted to the measured shifts of 12 sites. It misses those by nearly a fifth of their range, so the shift isn't given as a value."]}, "run_times": {"this_property": ["r²SCAN single point with electric field gradients, 2 runs (12 atoms, 800 eV cutoff): 23 s (432 k-points) and 53 s (900 k-points) on 16 vCPUs (AMD EPYC)."]}}